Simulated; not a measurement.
{"formula": "Sc3IrZn8", "space_group": "R3m", "property": "Bader charges", "method": {"name": "r²SCAN, with Bader's analysis of the density", "program": "our DFT code", "known_error": "In our tests on over 100 crystals, our DFT code's and VASP's mean charges of an element differed by 0.01 e in the median, and by about 0.3 e at most, in perchlorates, where our DFT code's match a calculation with all the electrons."}, "notes": ["Sites are numbered by element in the order of the structure's list, and are given only where an element's atoms differ by 0.05 e or more.", "A Bader charge is not an oxidation state: in a salt it's usually smaller, and in an alloy it also counts how the atoms share the space.", "Our own script averages the atoms' charges, and gives any maximum of the density on a bond between two like atoms of a non-metal or metalloid to those atoms.", "Electrons between the atoms, as in an electride, count as an atom's unless the density has a maximum there.", "The values leave out spin–orbit coupling."], "values": {"mean_charges_e": {"Sc": 1.5, "Ir": -1.31, "Zn": -0.4}, "charges_of_unlike_sites_e": {"Sc1": 1.56, "Sc2": 1.45, "Sc3": 1.49, "Zn1": -0.04, "Zn2": -0.86, "Zn3": -0.26, "Zn4": -0.49}, "mean_basin_volumes_Å3": {"Sc": 11.6, "Ir": 24.2, "Zn": 15.8}}, "structure": {"cell": {"a": 5.055, "c": 25.114}, "sites": [["Sc", "3a", 0, 0, 0], ["Sc", "3a", 0, 0, 0.1256], ["Sc", "3a", 0, 0, 0.5139], ["Ir", "3a", 0, 0, 0.6238], ["Zn", "3a", 0, 0, 0.3156], ["Zn", "3a", 0, 0, 0.8169], ["Zn", "9b", 0.167, 0.833, 0.9011], ["Zn", "9b", 0.1682, 0.8318, 0.3975]], "relaxed_in": "r²SCAN", "starting_structure": "a calculated one from the Alexandria database"}, "ground_state": {"method": "r²SCAN", "program": "our DFT code", "energy_above_hull_meV_per_atom": 52, "magnetic_order": "none"}, "run_times": {"this_property": ["Our DFT code, r²SCAN single point with Bader charges (12 atoms, 500 k-points): 55 s on 4 vCPUs (Intel Xeon)."]}}